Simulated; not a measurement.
{"formula": "CuFeCr4Se8", "space_group": "F-43m", "property": "lattice thermal conductivity", "of": {"temperature_K": 300}, "method": {"name": "the phonons' Boltzmann equation with three-phonon, four-phonon and isotope scattering but none by electrons or spins, and wave-like tunnelling between branches, on forces from r²SCAN", "program": "The DFT code, phono3py 4.13 and FourPhonon 1.3, with our own scripts for the force constants", "known_error": "In our test of r²SCAN near 300 K on 44 crystals that are bonded in three dimensions, it lay typically 13% above single crystals' measured values and 50% above polycrystals', and one in ten was off by a factor of 2. None of those was a metal or a magnet, or held hydrogen."}, "notes": ["The conductivity is a mean over directions, for the perfect lattice as it is at 0 K, whether or not that survives to this temperature.", "The force constants were fitted to the forces in 56 randomly displaced supercells, without the long-range forces of Born charges, which need a gap.", "The forces are those of the ferrimagnetic state that was calculated, at 0 K. Heat that the spins carry is left out, and so is their scattering of phonons. That scattering would lower the lattice's part, above all where the spins are disordered.", "In r²SCAN the crystal has no gap, or one of under 0.1 eV. Heat that electrons carry, which is most of a good metal's, is left out, and so is their scattering of phonons. In our test, InAs, InSb and black phosphorus, whose calculated gaps are under 0.1 eV, came within 13% of their measured conductivities. Cu, TiC and θ-TaN came within 15% of the lattice's part in published calculations that have that scattering, but W was 4 times as high. Al was about 2 to 3.5 times as high as published even without it. TiN, HfN, TaC and NbC, which were checked for their high values, were 4 to 9 times as high as published lattice parts.", "The strongest bonds set the cubic forces' share, which says little of a loosely held atom.", "The carriers' medians are weighted by the heat that each mode carries, and that of the free path needn't be the product of the other two. These medians follow whichever modes still carry the heat, so more scattering can raise them.", "Branches are counted from the lowest at each wavevector.", "The phonons' mesh has 729 wavevectors, and a listed mode's share of the heat is that of all its equivalent wavevectors together. The modes nearest Γ also stand for the longer waves that the mesh misses, so their shares, and those of the lowest frequencies, depend on the mesh.", "Tunnelling between branches is in the conductivity, and is left out of the shares of the heat and of the medians.", "The crystal is taken as perfectly ordered, and any mixing of its elements on one kind of site, as in a solid solution, would usually lower the conductivity, and greatly if their masses differ widely.", "An element's sites are numbered in the order in which the structure lists them.", "The heat capacity and the diffusivity too are the vibrations' alone.", "The supercells' electrons are smeared by 0.2 eV, which weakens any anomaly that comes from the Fermi surface.", "Wavevectors q are in the reciprocal axes of the conventional cell.", "The remaining notes are on the crystal's structure and ground state.", "r²SCAN's large moments can open a gap in a chalcogenide or pnictide of Fe, Co or Ni that is really a metal, as FeSe is, though a real gap may also be over twice as wide.", "r²SCAN can choose the wrong magnetic order, or give one to a crystal that really has none."], "values": {"conductivity_W_per_m_K": 10, "isotopically_pure_conductivity_W_per_m_K": 10, "conductivity_in_100_nm_grains_W_per_m_K": 4.6, "frequency_below_which_heat_is_carried_in_100_nm_grains_cm-1": {"50%": 59, "90%": 120}, "percent_of_heat_by_the_lowest_three_branches_in_100_nm_grains": 75, "lattice_thermal_diffusivity_mm2_per_s": 5.3, "isochoric_heat_capacity_MJ_per_m3_K": 1.9, "heat_carriers": {"median_free_path_nm": 150, "median_speed_km_per_s": 2.4, "median_lifetime_ps": 36, "percent_of_heat_capacity_that_carries_half_the_heat": 0.79}, "frequency_below_which_heat_is_carried_cm-1": {"50%": 46, "90%": 91}, "percent_of_heat_by_frequency_cm-1": {"0 to 20": 17, "20 to 40": 26, "40 to 60": 27, "60 to 80": 17, "80 to 100": 5, "100 to 120": 3, "over 120": 5}, "percent_of_heat_by_branch": {"1": 29, "2": 35, "3": 24, "4": 2, "5": 1, "6": 1, "7 to 42": 8}, "modes_that_carry_the_most_heat": [{"branch": 3, "at": "q = (1/9, 1/9, 1/9)", "equivalent_wavevectors": 8, "frequency_cm-1": 29, "speed_km_per_s": 4.7, "lifetime_ps": 99, "percent_of_heat": 6.5}, {"branch": 2, "at": "q = (2/9, 0, 0)", "equivalent_wavevectors": 6, "frequency_cm-1": 18, "speed_km_per_s": 2.5, "lifetime_ps": 330, "percent_of_heat": 4.5}, {"branch": 1, "at": "q = (2/9, 0, 0)", "equivalent_wavevectors": 6, "frequency_cm-1": 18, "speed_km_per_s": 2.5, "lifetime_ps": 330, "percent_of_heat": 4.5}, {"branch": 1, "at": "q = (1/9, 1/9, 1/9)", "equivalent_wavevectors": 8, "frequency_cm-1": 15, "speed_km_per_s": 2.4, "lifetime_ps": 260, "percent_of_heat": 4.3}, {"branch": 2, "at": "q = (1/9, 1/9, 1/9)", "equivalent_wavevectors": 8, "frequency_cm-1": 15, "speed_km_per_s": 2.4, "lifetime_ps": 260, "percent_of_heat": 4.3}, {"branch": 3, "at": "q = (1/3, 1/9, 1/9)", "equivalent_wavevectors": 24, "frequency_cm-1": 54, "speed_km_per_s": 4.3, "lifetime_ps": 36, "percent_of_heat": 4.2}, {"branch": 2, "at": "q = (1/3, 1/9, 1/9)", "equivalent_wavevectors": 24, "frequency_cm-1": 29, "speed_km_per_s": 2.4, "lifetime_ps": 110, "percent_of_heat": 3.9}, {"branch": 1, "at": "q = (1/3, 1/9, 1/9)", "equivalent_wavevectors": 24, "frequency_cm-1": 29, "speed_km_per_s": 2.5, "lifetime_ps": 74, "percent_of_heat": 2.9}], "heat_capacity_weighted_anharmonic_linewidth_percent_of_frequency": 0.71, "cubic_forces_at_classical_thermal_displacements_percent_of_harmonic": 18, "four_phonon_percent_of_heat_carrying_phonons_scattering": 5, "tunnelling_percent_of_conductivity": 2}, "structure": {"cell": {"a": 10.448}, "sites": [["Cu", "4a", 0, 0, 0], ["Fe", "4c", 0.25, 0.25, 0.25], ["Cr", "16e", 0.6271, 0.6271, 0.6271], ["Se", "16e", 0.3826, 0.3826, 0.3826], ["Se", "16e", 0.8671, 0.8671, 0.8671]], "relaxed_in": "r²SCAN", "starting_structure": "a calculated one from the Materials Project"}, "ground_state": {"method": "r²SCAN", "program": "dft", "energy_above_hull_meV_per_atom": 0, "magnetic_order": "ferrimagnetic"}, "notes_on_the_results": {"notes": ["The conductivity would be 6% higher without four-phonon scattering, and 1% lower in the relaxation-time approximation.", "Our own correction for the longest sound waves, which phono3py's mesh samples poorly, gives 13% of the conductivity.", "The grains' walls are taken to scatter every phonon. The conductivity in grains includes 0.19 W/(m K) of tunnelling, which was calculated again with the walls' scattering added to the modes' widths.", "By the fitted force constants, the lowest optical mode at Γ is 97 cm⁻¹, with 74% of its kinetic energy on Se (38% on Se1 and 35% on Se2) and 26% on Cr; and the lowest mode of the waves that double the cell, at L, is 54 cm⁻¹, moving the atoms mostly across the wavevector, with 68% of its kinetic energy on Se (36% on Se2 and 32% on Se1) and 23% on Cr. A mode can be low because its atoms are heavy, so these shares needn't show which atom is held most loosely.", "A separate calculation of its harmonic spectrum, by frozen waves, found no imaginary mode at its own wavevectors."]}, "run_times": {"this_property": ["Drawing of randomly displaced supercells: 1 s on 4 vCPUs (AMD EPYC).", "r²SCAN single point, 60 runs (spin-polarised): from 62 s (42 atoms, 32 k-points) to 8.7 min (70 atoms, 45 k-points) on 16 vCPUs (AMD EPYC), summing to 2.7 h.", "phono3py and FourPhonon, phonon Boltzmann transport with three-phonon scattering and randomly sampled four-phonon processes, after a fit of force constants to given forces (14 atoms, 729 three-phonon q-points): 92 s on 16 vCPUs (AMD EPYC).", "Together these used 44 vCPU-hours."]}}